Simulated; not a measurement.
{"formula": "LaIr2SnP", "space_group": "P4/nmm", "property": "electric field gradients and quadrupole couplings", "method": {"name": "r²SCAN", "program": "dft", "known_error": "These runs use's own PAW data, which differ from the ground state's."}, "notes": ["The gradients are for atoms at rest. Vzz is the tensor's principal value of largest size. A coupling is the size of eQVzz/h, for the isotope's tabulated quadrupole moment Q (Stone, IAEA, INDC(NDS)-0833, 2021). A site's number counts its element's sites in the structure's order.", "Spin–orbit coupling is left out, which can move the gradients at and beside Ir and Sn. In our tests it moved some heavy elements' by next to nothing, and Bi's in Bi₂Se₃ by over half."], "caution": "Some of these results are doubtful; see the notes after them.", "values": {"sites": {"La": {"Vzz_1e21_V_per_m2": 8.44, "asymmetry": 0.0, "isotope": "139La", "quadrupole_coupling_size_MHz": 42.0, "highest_NQR_line_MHz": 9.01}, "Ir1": {"Vzz_1e21_V_per_m2": -9.74, "asymmetry": 0.0, "Vzz_axis": "along c", "isotope": "191Ir", "quadrupole_coupling_size_MHz": 192, "highest_NQR_line_MHz": 96.1}, "Ir2": {"Vzz_1e21_V_per_m2": -19.2, "asymmetry": 0.0, "Vzz_axis": "along c (towards a neighbouring P)", "isotope": "191Ir", "quadrupole_coupling_size_MHz": 378, "highest_NQR_line_MHz": 189}, "Sn": {"Vzz_1e21_V_per_m2": -11.2, "asymmetry": 0.0}, "P": {"Vzz_1e21_V_per_m2": -3.17, "asymmetry": 0.0}}}, "structure": {"origin_choice": 2, "cell": {"a": 4.165, "c": 10.934}, "sites": [["La", "2c", 0.25, 0.25, 0.2337], ["Ir", "2a", 0.75, 0.25, 0], ["Ir", "2c", 0.25, 0.25, 0.6697], ["Sn", "2b", 0.75, 0.25, 0.5], ["P", "2c", 0.25, 0.25, 0.8774]], "relaxed_in": "r²SCAN", "starting_structure": "a calculated one from the Open Quantum Materials Database"}, "ground_state": {"method": "r²SCAN", "program": "dft", "energy_above_hull_meV_per_atom": 32, "magnetic_order": "none"}, "notes_on_the_results": {"notes": ["By Löwdin's projections in the DFT code, Ir1's d orbitals hold 8.04 electrons, and dxy + dx²−y² − (dxz + dyz)/2 − dz² is −0.21, with z along the axis of Vzz; Ir2's d orbitals hold 8.19 electrons, and dxy + dx²−y² − (dxz + dyz)/2 − dz² is +0.13, with z along the axis of Vzz. These counts move charge from anions to cations, so they compare only between sites with like neighbours, and to about 0.03 electron. A positive imbalance makes Vzz more positive, but uneven p orbitals, which aren't counted, often outweigh it.", "The gradient at Ir1 and Ir2 is less sure than the known error says.", "At La, Sn and P, a coarser mesh of k-points may change the gradient by up to a quarter, or by 0.04 × 10²¹ V/m² where it is small."]}, "run_times": {"this_property": ["r²SCAN single point with electric field gradients (10 atoms, 2,000 k-points): 39 s on 4 vCPUs (AMD EPYC).", "r²SCAN single point with electric field gradients on a coarser k-mesh as a check (10 atoms, 968 k-points): 50 s on 4 vCPUs (Intel Xeon).", "r²SCAN single point (10 atoms, 432 k-points): 43 s on 4 vCPUs (Intel Xeon).", "Together these used 8.8 vCPU-minutes."]}}